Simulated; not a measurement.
{"formula": "ZnScCrS4", "space_group": "Imma", "property": "relaxed structure and formation energy", "method": {"name": "r²SCAN", "program": "dft", "known_error": "On compounds other than oxides and halides in our tests, it missed measured formation enthalpies by 0.06 eV per atom and volumes by 1.6% on average. Its competing phases and elements may have used any of our builds. Put on one zero, their energies agreed within 0.13 meV per atom in nine of ten, but about one magnetic run in fifty ended in another state."}, "notes": ["A learned potential took the relaxation's first steps, and DFT finished it. No distortion of lower symmetry was looked for, except any that an order of spins or orbitals brings, so the crystal may be unstable against one.", "The hull is built from a list of measured and predicted phases of these elements, in the same method. Most of those were relaxed by a learned potential and then loosely by DFT, which in a few left the potential's cell as it was.", "In our tests the cohesive energies of 22 transition metals missed by 0.4 eV per atom on average, and a compound carries its elements' errors in proportion.", "A label such as S1 counts that element's sites, in the structure's order.", "Our list of phases has no other structure of this formula, so none was compared.", "Its gap is called direct or indirect in the zone of the magnetic cell, which is twice as large as the crystal's primitive cell and folds its bands.", "r²SCAN can choose the wrong magnetic order, or give one to a crystal that really has none."], "caution": "Some of these results are doubtful; see the notes after them.", "values": {"formation_energy_eV_per_atom": -1.431, "energy_above_hull_meV_per_atom": 30, "cohesive_energy_eV_per_atom": 4.4, "band_gap_eV": 1.37, "gap_is_direct": true, "least_direct_gap_eV": 1.37, "density_g_per_cm3": 3.58, "volume_Å3_per_atom": 19.24, "magnetic_order": "antiferromagnetic", "kind_of_order_is_decided_in_this_method": true, "net_moment_μB_per_formula_unit": 0.0, "dimensions_of_bonding": 3, "is_polar": false, "nearest_neighbours_Å": {"Zn–S": 2.32, "Cr–S": 2.43, "Sc–S": 2.54}, "neighbours": {"Zn": "4 S (2 at 2.32 and 2 at 2.37 Å) [ZnS₄ tetrahedron]", "Sc": "6 S (4 at 2.54 and 2 at 2.57 Å) [ScS₆ octahedron, angles 84 to 96°]", "Cr": "6 S (2 at 2.43 and 4 at 2.45 Å) [CrS₆ octahedron, angles 85 to 95°]", "S1": "1 Zn at 2.32 Å, 1 Cr at 2.43 Å and 2 Sc at 2.54 Å", "S2": "1 Zn at 2.37 Å, 2 Cr at 2.45 Å and 1 Sc at 2.57 Å"}, "shortest_distances_of_other_pairs_Å": {"Sc–Sc": 3.62, "Sc–Cr": 3.62, "Cr–Cr": 3.63}, "lowest_mixture_of_other_formulas": [{"formula": "ZnCr2S4", "space_group": "Fd-3m", "share_of_atoms": 0.5, "formation_energy_eV_per_atom": -1.072, "structure_is_from": "the Materials Project"}, {"formula": "Sc2S3", "space_group": "Fddd", "share_of_atoms": 0.357, "formation_energy_eV_per_atom": -2.197, "structure_is_from": "the Materials Project"}, {"formula": "ZnS", "space_group": "F-43m", "share_of_atoms": 0.143, "formation_energy_eV_per_atom": -0.982, "structure_is_from": "the Materials Project"}], "energy_above_that_mixture_meV_per_atom": 30}, "structure": {"cell": {"a": 7.238, "b": 7.263, "c": 10.244}, "sites": [["Zn", "4e", 0, 0.25, 0.6281], ["Sc", "4c", 0.25, 0.25, 0.25], ["Cr", "4a", 0, 0, 0], ["S", "8h", 0, 0.0058, 0.237], ["S", "8i", 0.2279, 0.25, 0.9999]], "relaxed_in": "r²SCAN", "before_relaxation": {"source": "a calculated one from the Alexandria database", "space_group": "Imma", "cell": {"a": 7.256, "b": 7.303, "c": 10.276}, "sites": [["Zn", "4e", 0, 0.25, 0.6285], ["Sc", "4c", 0.25, 0.25, 0.25], ["Cr", "4a", 0, 0, 0], ["S", "8h", 0, 0.0064, 0.236], ["S", "8i", 0.2259, 0.25, 0.9998]]}}, "notes_on_the_results": {"notes": ["Through its 4 S, Zn shares corners with 6 Sc and 6 Cr. Through its 6 S, Sc shares edges with 2 Sc and 4 Cr, and corners with 6 Zn. Through its 6 S, Cr shares edges with 4 Sc and 2 Cr, and corners with 6 Zn.", "The formation energy is relative to hcp Zn, hcp Sc (ferromagnetic in r²SCAN, unlike the real metal; the moments lower that metal by about 40 meV per Sc atom), antiferromagnetic bcc Cr and orthorhombic S₈.", "Without a U, the gap in r²SCAN of a compound with moments on an open d shell can be several times too narrow."]}, "run_times": {"relaxation_and_ground_state": ["The learned potential PET-OMat, first guess at the structure, which DFT may not use (14 atoms): 8 s on 4 vCPUs (Intel Xeon).", "r²SCAN single point, 6 runs (14 atoms): from 11 s (4×4×4 k-mesh, light settings) to 31 s (5×5×5 k-mesh, spin-polarised) on 4 vCPUs (AMD EPYC), summing to 1.9 min.", "r²SCAN single point, 10 runs (spin-polarised): from 10 s (28 atoms, 36 k-points, light settings) to 29 s (56 atoms, 16 k-points, light settings) on 16 vCPUs, summing to 2.8 min.", "r²SCAN relaxation (14 atoms, 4×4×4 k-mesh, spin-polarised, 5 steps): 16 s on 16 vCPUs (AMD EPYC).", "r²SCAN single point with band energies, 2 runs (28 atoms, 72 k-points, spin-polarised): 18 s (bands at 15 k-points) and 32 s (bands at 43 k-points) on 16 vCPUs (AMD EPYC).", "Together these used 71 vCPU-minutes."]}}